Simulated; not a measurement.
{"series": "6 layers of MoSe₂", "what_changes": "the stacking", "about": "These values are gathered from the members' own records, and the series may have further members that aren't given here. A pair of members is compared in the methods that have both. The methods disagree on it if two put it in opposite orders, each by more than any stated margin, and it's otherwise too close to tell if one is within that margin. Signs are counted likewise. A percentage is null where the mean size is within the margin. Agreement between methods doesn't show that they're right.", "quantities": [{"quantity": "the potential's step, in mV", "methods_and_checks": ["Plane-wave PAW DFT in VASP, for free-standing layers with static nuclei, each in its method's own structure. Any values in HSE06 or the RPA are instead single points on the r²SCAN+rVV10 structures. Each layer's type of structure is assumed, and it may never have been made in that form. A stacking's letters are its planes' sites from the bottom, with capitals for the anions and a space between layers. A step is the electrostatic potential in the vacuum above less that below. r²SCAN+rVV10's steps are 10% off measured ones in bilayers and 20% in thicker stacks, for BN and dichalcogenides. It puts MoS₂'s above those of WS₂, MoSe₂ and WSe₂, where the one study of all four puts it lowest. Binding energies and gaps weren't checked against measurements. "], "members": [{"member": "AbA BcB AbA BcB AbA BcB", "r²SCAN+rVV10": -48.9, "LDA": -71.1, "HSE06-D3(BJ)": -47.2}, {"member": "AbA BcB CaC AbA BcB CaC", "r²SCAN+rVV10": -249.6, "LDA": -346.9, "HSE06-D3(BJ)": -241.3}], "agreement": {"margin": 2.0, "all methods": {"on_each_member's_sign": {"agree": 2, "disagree": 0}, "on_each_pair's_order": {"agree": 1, "disagree": 0}}, "LDA against r²SCAN+rVV10": {"on_each_member's_sign": {"agree": 2, "disagree": 0}, "on_each_pair's_order": {"agree": 1, "disagree": 0}, "mean_difference": -59.7, "mean_absolute_difference_as_percent_of_the_mean_size": 40.0, "mean_absolute_difference_in_changes_between_members_as_percent_of_their_mean_size": 37.4}, "HSE06-D3(BJ) against r²SCAN+rVV10": {"on_each_member's_sign": {"agree": 2, "disagree": 0}, "on_each_pair's_order": {"agree": 1, "disagree": 0}, "mean_difference": 5.0, "mean_absolute_difference_as_percent_of_the_mean_size": 3.4, "mean_absolute_difference_in_changes_between_members_as_percent_of_their_mean_size": 3.3}}}, {"quantity": "the binding energy per interface, in meV/Å²"}, {"quantity": "the gap, in eV", "methods_and_checks": ["Plane-wave PAW DFT in VASP, for free-standing layers with static nuclei, each in its method's own structure. Any values in HSE06 or the RPA are instead single points on the r²SCAN+rVV10 structures. Each layer's type of structure is assumed, and it may never have been made in that form. A stacking's letters are its planes' sites from the bottom, with capitals for the anions and a space between layers. A step is the electrostatic potential in the vacuum above less that below. r²SCAN+rVV10's steps are 10% off measured ones in bilayers and 20% in thicker stacks, for BN and dichalcogenides. It puts MoS₂'s above those of WS₂, MoSe₂ and WSe₂, where the one study of all four puts it lowest. Binding energies and gaps weren't checked against measurements. "], "members": [{"member": "AbA BcB AbA BcB AbA BcB", "r²SCAN+rVV10": 1.072, "LDA": 0.8, "HSE06": 1.486}, {"member": "AbA BcB CaC AbA BcB CaC", "r²SCAN+rVV10": 1.003, "LDA": 0.681, "HSE06": 1.423}], "agreement": {"margin": 0.01, "all methods": {"on_each_member's_sign": {"agree": 2, "disagree": 0}, "on_each_pair's_order": {"agree": 1, "disagree": 0}}, "LDA against r²SCAN+rVV10": {"on_each_member's_sign": {"agree": 2, "disagree": 0}, "on_each_pair's_order": {"agree": 1, "disagree": 0}, "mean_difference": -0.297, "mean_absolute_difference_as_percent_of_the_mean_size": 28.6, "mean_absolute_difference_in_changes_between_members_as_percent_of_their_mean_size": 72.5}, "HSE06 against r²SCAN+rVV10": {"on_each_member's_sign": {"agree": 2, "disagree": 0}, "on_each_pair's_order": {"agree": 1, "disagree": 0}, "mean_difference": 0.417, "mean_absolute_difference_as_percent_of_the_mean_size": 40.2, "mean_absolute_difference_in_changes_between_members_as_percent_of_their_mean_size": 8.7}}}]}